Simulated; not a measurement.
{"formula": "TlHgCl3", "space_group": "Pnma", "property": "relaxed structure and ground state", "method": {"name": "PBE", "program": "VASP 6.6.1", "in_general": "The crystal is relaxed with density functional theory in VASP, a plane-wave PAW code, using PBE, a GGA functional, with spin. DFT starts from a learned potential's guess (PET-MAD or PET-OMat) where that lies near the starting structure, and from the starting structure too where the guess goes far. A few collinear magnetic orders are tried wherever a moment survives, and the relaxation keeps the starting symmetry unless such an order lowers it. All this is at 0 K, for perfectly ordered crystals, without zero-point energy, spin–orbit coupling, a Hubbard U or long-range dispersion forces. VASP gives the energies, forces and stresses, and our own optimiser moves the atoms and the cell, with the stress corrected for the finite cutoff.", "caveats": ["Spin–orbit coupling, which is left out, may narrow this gap. In our tests on 202 insulators with thallium, pooled over methods from PBE and r²SCAN to hybrids and G₀W₀, it took 0.15 eV off the gap in the median, and up to 1.0."]}, "values": {"volume_Å3_per_atom": 32.84, "density_g_per_cm3": 5.17, "formation_energy_eV_per_atom": -0.824, "band_gap_eV": 2.88, "least_direct_gap_eV": 2.9, "magnetic_order": "none"}, "structure": {"cell": {"a": 10.109, "b": 4.541, "c": 14.307}, "sites": [["Tl", "4c", 0.0147, 0.25, 0.1494], ["Hg", "4c", 0.3314, 0.25, 0.964], ["Cl", "4c", 0.2343, 0.25, 0.814], ["Cl", "4c", 0.3461, 0.25, 0.5282], ["Cl", "4c", 0.4549, 0.25, 0.104]], "relaxed_in": "PBE", "starting_structure": "a calculated one from the Materials Project", "before_relaxation": {"space_group": "Pnma", "cell": {"a": 9.248, "b": 4.37, "c": 14.073}, "sites": [["Tl", "4c", 0.048, 0.25, 0.1662], ["Hg", "4c", 0.3273, 0.25, 0.9534], ["Cl", "4c", 0.2277, 0.25, 0.7953], ["Cl", "4c", 0.3445, 0.25, 0.5162], ["Cl", "4c", 0.4571, 0.25, 0.1034]]}}, "notes_on_the_results": {"notes": ["Relaxed TlHgCl₃: space group Pnma, 20 atoms in the primitive cell, 32.84 Å³ per atom, 5.17 g/cm³", "Neighbours: Tl has 6 Cl at 3.06 to 3.58 Å [2 more Cl at 4.14 Å]. Hg has 4 Cl (2 at 2.36 and 2 at 3.04 Å, the nearest two 173° apart) [HgCl₄, with angles of 92, 93, 97 and 173°; 2 more Cl at 3.28 Å]. Cl1 has 1 Hg at 2.36 Å and 2 Tl at 3.43 Å. Cl2 has 2 Hg at 3.04 Å and 3 Tl (1 at 3.06 and 2 at 3.18 Å). Cl3 has 1 Hg at 2.36 Å and 1 Tl at 3.58 Å (Hg–Cl–Tl 158°).", "The strongest bonds, judged by their lengths, form chains, and the shortest contact between those is Hg–Cl at 3.28 Å.", "DFT ends in this structure from a learned potential's guess, which lay near the starting structure.", "Formation energy: −0.824 eV per atom, from hcp Tl (space group P6_3/mmc), simple cubic Hg (space group Pm-3m, not its usual form) and Cl₂ molecules.", "Magnetism: no moments survive from a start with parallel spins.", "Band gap (PBE): 2.88 eV, indirect, from Γ to the zone-boundary point k = (0.5, 0, 0.5). The least direct gap is 2.90 eV, at a point near k = (0.33, 0, 0.33). Spin–orbit coupling, which is left out, may narrow this gap. In our tests on 202 insulators with thallium, pooled over methods from PBE and r²SCAN to hybrids and G₀W₀, it took 0.15 eV off the gap in the median, and up to 1.0. Here k is in the reciprocal axes of the conventional cell."]}, "run_times": {"this_calculation": ["VASP, PBE single point (20 atoms, 12 k-points, spin-polarised, light settings): 77 s on 32 vCPUs (AMD EPYC).", "The learned potential PET-OMat, finite-difference Hessian to precondition DFT's relaxation, 3 runs (20 atoms): 9 to 13 s each on 4 vCPUs, summing to 35 s.", "VASP, PBE relaxation, 3 runs (20 atoms): from 4.0 min (8 k-points, 3 steps) to 8.5 min (12 k-points, 10 steps) on 32 vCPUs (AMD EPYC), summing to 19 min.", "VASP, PBE single point with band energies (20 atoms, 16 k-points, bands at 78 k-points): 6.0 min on 32 vCPUs (AMD EPYC).", "Together these used 14 vCPU-hours."]}}